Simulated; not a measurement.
{"material": "W₂B on AlGaN₂(0001)", "family": "contacts to nitride semiconductors", "design": {"semiconductor": "AlGaN2", "face": "(0001)", "contact": "W2B"}, "name": "W₂B on AlGaN₂(0001)", "semiconductor": "AlGaN2", "semiconductor_face": "(0001)", "contact": "W2B", "contact_structure": "relaxed from COD 1511333", "contact_space_group": "I4/mcm", "spin": "none, so any magnetic order is left out", "terminating_element": null, "segregated_element": null, "method": "Periodic cells of alternating semiconductor and contact, each with two interfaces and its own orientation of the contact, which takes the strain. The learned potential PET-MAD chose each cell's endings and arrangement. Our DFT code then relaxed all but the semiconductor's middle in r²SCAN (PAW, 480 eV). A barrier joins r²SCAN's Fermi level to the bulk's HSE06 band edges through the electrostatic potential in that middle, with spin–orbit coupling in the valence edge. It is the named face's, and the interface energy is the mean of that face's and the opposite one's. The interface energy is against the bulk semiconductor and the strained contact, whose strain energy is the learned potential's, at the chemical potentials given, which are in the middle of any range that is left free, and against the pure element for any added atoms. That with no reservoir has each cell at the potentials that favour it least, of those that the two crystals allow with the difference between the two mixed elements held as given. A relaxation has settled once its forces are under 0.12 eV/Å and the next step promises under 0.03 eV, or once they are under 0.35 eV/Å and two steps have gained under 0.03 eV.", "check_against_measurements": {"summary": "This method failed its comparison with measurements on such contacts. Against published electron barriers of 13 contacts on GaN and AlN, it was 1.16 eV off (root mean square), though studies of n-type and p-type layers differ by more than that among themselves. Within one study, the difference between two contacts was 1.00 eV off, which is worse than the 0.42 eV of predicting none. AlGaN₂, BN, most compounds and interface energies are unchecked. That comparison came before the search was made to favour stoichiometric faces, and a rerun of most of its cases was still worse than predicting none. The calculated gaps of GaN and AlN are 3.15 and 5.61 eV, against a measured 3.43 (Liu et al., MRS Proceedings) and 6.02 (Physical Review B 82, 075208, 2010). So these values are this method's, and aren't known to be a real contact's.", "properties": {}}, "notes": ["across this face the ordered alloy is a stack of pure planes, and each face is tried with only three of its four endings, so which parent compound's layer the contact meets, and a surplus of up to a plane, needn't be a preference", "on this polar face the barrier is rough, as the potential's slope in the semiconductor's middle is followed in a straight line to the face", "every interface is clean and at 0 K; the search lets the outer 3 to 4 Å of each crystal mix, which for a reactive metal can take up most or all of the contact, as that may be only 11 Å thick", "the search is short and can miss the lowest arrangement, and the barriers have no image lowering or band bending", "the k-mesh is shifted to leave out the zone's centre, so states at a band's very edge aren't sampled; a negative barrier means that the Fermi level lies in the band, and its size is rough", "VASP supplied the band edges' small steps from the k-mesh to the true extrema, and the spin–orbit shift", "the two mixed elements' chemical potentials differ as the energies of formation of AlN and GaN do, or as nearly as the contact allows", "in choosing the cells, any more or less N than a stoichiometric face has was priced at whichever end of the semiconductor's range of chemical potentials favours it least", "AlGaN₂ is an ordered crystal, which stands for the alloy with equal parts", "the search could add or remove outer atoms, so the element that meets the contact needn't be the one that usually ends this face"], "electron_barrier_eV": 1.28, "hole_barrier_eV": 2.9, "hse06_band_gap_eV": 4.18, "interface_energy_J_per_m2": 2.54, "interface_energy_with_no_reservoir_J_per_m2": 2.84, "values_are": "means over the cells", "cells_without_a_result": 0, "barrier_standard_error_eV": 0.73, "barrier_standard_error_is": "from these cells' scatter", "chemical_potentials_against_the_elements_eV": {"Al": -2.6, "Ga": -0.65, "N": -0.65, "W": -0.2, "B": -0.4}, "cells": [{"contact_face": "(101)", "contact_strains_percent": [0.3, -2.0], "area_angstrom2": 60.0, "formula": "Al28B24Ga35N63W42", "electron_barrier_eV": 2.01, "hole_barrier_eV": 2.17, "interface_energy_J_per_m2": 2.59, "rough_electron_barrier_at_the_opposite_face_eV": 1.15, "k_mesh": [6, 2, 1], "largest_force_eV_per_angstrom": 0.048, "relaxation_settled": true, "thickest_mixed_layer_angstrom": 0.0, "contact_atoms": 66, "contact_atoms_over_3.6_angstrom_from_the_semiconductors": 45, "structure_from_the_learned_potential": {"lattice_angstrom": [[0.0, 5.448, 0.0], [-11.009, -2.724, 0.0], [-1.875, -2.355, 36.636]], "species": ["W", "W", "W", "B", "B", "B", "W", "W", "W", "W", "B", "B", "B", "W", "W", "W", "W", "W", "B", "B", "N", "N", "N", "N", "N", "N", "N", "Ga", "Ga", "Ga", "Ga", "Ga", "Ga", "Ga", "N", "N", "N", "N", "N", "N", "N", "Al", "Al", "Al", "Al", "Al", "Al", "Al", "N", "N", "N", "N", "N", "N", "N", "Ga", "Ga", "Ga", "Ga", "Ga", "Ga", "Ga", "N", "N", "N", "N", "N", "N", "N", "Al", "Al", "Al", "Al", "Al", "Al", "Al", "N", "N", "N", "N", "N", "N", "N", "Ga", "Ga", "Ga", "Ga", "Ga", "Ga", "Ga", "N", "N", "N", "N", "N", "N", "N", "Al", "Al", "Al", "Al", "Al", "Al", "Al", "N", "N", "N", "N", "N", "N", "N", "Ga", "Ga", "Ga", "Ga", "Ga", "Ga", "Ga", "Al", "Al", "N", "N", "N", "N", "N", "N", "N", "Al", "Al", "Al", "Al", "Al", "N", "N", "N", "N", "N", "Ga", "Ga", "Ga", "Ga", "Ga", "N", "N", "Ga", "Ga", "B", "W", "W", "W", "B", "B", "B", "W", "W", "W", "W", "W", "W", "B", "B", "B", "W", "W", "W", "W", "W", "W", "B", "B", "B", "W", "W", "W", "W", "W", "W", "B", "B", "B", "W", "W", "W", "W", "W", "W", "B", "B", "B", "W", "W", "W"], "cartesian_positions_angstrom": [[-7.052, 3.372, -14.896], [-10.77, 0.674, -14.882], [-3.413, 0.647, -14.818], [-9.198, -1.127, -14.522], [-1.844, 4.271, -14.379], [-5.516, 1.567, -14.389], [-4.115, 3.45, -14.272], [-0.458, 0.738, -14.245], [-7.772, 0.725, -14.267], [-9.21, 2.546, -13.022], [-7.875, -1.109, -13.03], [-4.232, 1.578, -12.911], [-0.512, 4.294, -12.898], [-5.68, -0.231, -12.843], [-1.857, 2.493, -12.706], [-9.895, -0.221, -12.486], [-6.431, 2.559, -12.456], [-2.728, -0.245, -12.417], [-4.206, 3.143, -11.985], [-0.362, 0.295, -11.906], [-7.837, 2.651, -10.741], [-6.213, -0.038, -10.668], [-4.724, 2.796, -10.589], [-9.493, -0.021, -10.524], [-1.622, 2.698, -10.523], [-0.056, 0.05, -10.442], [-3.119, -0.02, -10.404], [-7.825, -0.94, -10.024], [-9.434, 1.823, -9.928], [-3.148, 1.798, -9.83], [-6.302, 1.706, -9.857], [-4.723, -0.872, -9.798], [-1.58, 4.474, -9.771], [-0.076, 1.847, -9.763], [-7.852, -0.912, -8.015], [-9.426, 1.829, -7.97], [-6.286, 1.81, -7.948], [-3.16, 1.82, -7.883], [-4.725, -0.912, -7.874], [-0.007, 1.824, -7.853], [-1.566, 4.526, -7.846], [-9.416, 0.005, -7.353], [-7.866, 2.739, -7.355], [-6.306, -0.014, -7.321], [-10.997, 2.719, -7.298], [-3.148, -0.0, -7.289], [-4.722, 2.722, -7.295], [-1.584, 2.719, -7.259], [-9.424, 0.004, -5.463], [-6.302, 0.003, -5.446], [-7.863, 2.73, -5.47], [-3.149, -0.0, -5.418], [-4.729, 2.722, -5.427], [0.01, -0.003, -5.426], [-1.577, 2.72, -5.398], [-10.997, -0.906, -4.754], [-7.867, -0.909, -4.756], [-9.427, 1.814, -4.757], [-4.726, -0.906, -4.75], [-6.302, 1.817, -4.753], [-1.57, 4.544, -4.744], [-3.153, 1.815, -4.739], [-11.009, -0.908, -2.798], [-7.864, -0.908, -2.798], [-9.436, 1.816, -2.798], [-4.718, -0.908, -2.798], [-6.291, 1.816, -2.798], [-1.573, 4.54, -2.798], [-3.145, 1.816, -2.798], [-9.436, 0.0, -2.226], [-6.291, 0.0, -2.226], [-7.864, 2.724, -2.226], [-3.145, 0.0, -2.226], [-4.718, 2.724, -2.226], [0.0, 0.0, -2.226], [-1.573, 2.724, -2.226], [-9.436, 0.0, -0.334], [-6.291, 0.0, -0.334], [-7.864, 2.724, -0.334], [-3.145, 0.0, -0.334], [-4.718, 2.724, -0.334], [0.0, 0.0, -0.334], [-1.573, 2.724, -0.334], [-11.009, -0.908, 0.334], [-7.864, -0.908, 0.334], [-9.436, 1.816, 0.334], [-4.718, -0.908, 0.334], [-6.291, 1.816, 0.334], [-1.573, 4.54, 0.334], [-3.145, 1.816, 0.334], [-11.009, -0.908, 2.3], [-7.864, -0.908, 2.3], [-9.436, 1.816, 2.3], [-4.718, -0.908, 2.3], [-6.291, 1.816, 2.3], [-1.573, 4.54, 2.3], [-3.145, 1.816, 2.3], [-9.436, 0.0, 2.872], [-6.291, 0.0, 2.872], [-7.864, 2.724, 2.872], [-3.145, 0.0, 2.872], [-4.718, 2.724, 2.872], [0.0, 0.0, 2.872], [-1.573, 2.724, 2.872], [-9.44, -0.0, 4.777], [-6.294, -0.003, 4.761], [-7.867, 2.725, 4.766], [-3.142, 0.0, 4.778], [-4.718, 2.723, 4.775], [-0.004, 0.006, 4.774], [-1.57, 2.728, 4.764], [-11.017, -0.904, 5.435], [-7.862, -0.909, 5.423], [-9.441, 1.822, 5.426], [-4.723, -0.903, 5.417], [-6.299, 1.81, 5.415], [-1.567, 4.534, 5.432], [-3.134, 1.823, 5.422], [-1.569, 2.733, 8.023], [-6.293, 0.006, 7.975], [-6.304, 1.803, 7.381], [-1.563, 4.527, 7.413], [-11.026, -0.897, 7.417], [-7.853, -0.91, 7.397], [-3.124, 1.827, 7.399], [-4.726, -0.901, 7.39], [-9.444, 1.824, 7.396], [-4.729, 2.713, 7.903], [-3.137, 0.001, 7.918], [-9.433, -0.001, 7.932], [-7.866, 2.721, 7.952], [-11.011, -2.71, 7.971], [-4.745, 2.678, 9.77], [-3.136, -0.003, 9.802], [-9.409, -0.021, 9.808], [-7.88, 2.711, 9.858], [-0.014, 0.029, 9.872], [-4.675, -0.976, 10.43], [-3.224, 1.774, 10.479], [-9.466, 1.75, 10.503], [-7.881, -0.938, 10.556], [-1.571, 4.647, 10.595], [-6.288, -0.01, 9.932], [-1.572, 2.746, 10.056], [-6.307, 1.859, 10.622], [-10.917, -0.908, 10.681], [-4.204, 3.798, 12.453], [-2.067, 2.874, 12.692], [-5.683, 0.156, 12.817], [-9.426, 2.989, 12.873], [-4.214, 2.043, 12.913], [-0.618, 4.7, 12.954], [-7.879, -0.725, 12.944], [-2.758, 0.217, 13.208], [-10.074, 0.269, 13.201], [-6.344, 2.942, 13.263], [-0.48, 1.029, 14.417], [-7.808, 1.062, 14.441], [-4.111, 3.784, 14.618], [-2.619, 1.964, 14.86], [-6.279, -0.749, 14.91], [-9.946, 1.96, 14.916], [-1.173, 3.792, 15.046], [-4.826, 1.088, 15.088], [-8.485, -1.627, 15.089], [-9.991, 0.14, 16.333], [-2.63, 0.14, 16.35], [-6.31, 2.874, 16.359], [-8.566, 1.978, 16.486], [-1.2, 1.97, 16.507], [-4.882, -0.733, 16.588], [-10.677, -2.51, 16.916], [-3.307, 2.905, 16.977], [-7.001, 0.224, 16.934], [-1.05, 3.756, 18.128], [-4.718, 1.02, 18.158], [-8.386, -1.702, 18.123], [-10.488, -0.74, 18.544], [-3.155, -0.744, 18.573], [-6.812, 1.981, 18.58], [-1.729, 1.096, 18.716], [-5.397, 3.819, 18.73], [-9.064, 1.102, 18.688], [-10.564, -2.585, 19.971], [-3.23, 2.865, 20.017], [-6.905, 0.13, 20.005], [-9.161, -0.745, 20.117], [-1.8, 4.7, 20.165], [-5.485, 1.981, 20.156], [-0.239, 2.931, 20.568], [-3.915, 0.209, 20.614], [-7.574, 2.948, 20.587]]}, "structure_relaxed_in_r2scan": {"lattice_angstrom": [[0.0, 5.448, 0.0], [-11.009, -2.724, 0.0], [-1.71, -2.315, 36.647]], "species": ["W", "W", "W", "B", "B", "B", "W", "W", "W", "W", "B", "B", "B", "W", "W", "W", "W", "W", "B", "B", "N", "N", "N", "N", "N", "N", "N", "Ga", "Ga", "Ga", "Ga", "Ga", "Ga", "Ga", "N", "N", "N", "N", "N", "N", "N", "Al", "Al", "Al", "Al", "Al", "Al", "Al", "N", "N", "N", "N", "N", "N", "N", "Ga", "Ga", "Ga", "Ga", "Ga", "Ga", "Ga", "N", "N", "N", "N", "N", "N", "N", "Al", "Al", "Al", "Al", "Al", "Al", "Al", "N", "N", "N", "N", "N", "N", "N", "Ga", "Ga", "Ga", "Ga", "Ga", "Ga", "Ga", "N", "N", "N", "N", "N", "N", "N", "Al", "Al", "Al", "Al", "Al", "Al", "Al", "N", "N", "N", "N", "N", "N", "N", "Ga", "Ga", "Ga", "Ga", "Ga", "Ga", "Ga", "Al", "Al", "N", "N", "N", "N", "N", "N", "N", "Al", "Al", "Al", "Al", "Al", "N", "N", "N", "N", "N", "Ga", "Ga", "Ga", "Ga", "Ga", "N", "N", "Ga", "Ga", "B", "W", "W", "W", "B", "B", "B", "W", "W", "W", "W", "W", "W", "B", "B", "B", "W", "W", "W", "W", "W", "W", "B", "B", "B", "W", "W", "W", "W", "W", "W", "B", "B", "B", "W", "W", "W", "W", "W", "W", "B", "B", "B", "W", "W", "W"], "cartesian_positions_angstrom": [[-7.162, 3.364, -14.935], [-10.9, 0.672, -14.92], [-3.552, 0.647, -14.841], [-9.336, -1.13, -14.606], [-1.994, 4.277, -14.452], [-5.65, 1.549, -14.464], [-4.25, 3.431, -14.269], [-0.585, 0.747, -14.283], [-7.874, 0.69, -14.306], [-9.399, 2.522, -13.149], [-8.001, -1.171, -13.065], [-4.339, 1.557, -12.898], [-0.621, 4.292, -12.934], [-5.794, -0.22, -12.881], [-1.987, 2.526, -12.769], [-9.945, -0.187, -12.56], [-6.63, 2.519, -12.494], [-2.781, -0.213, -12.484], [-4.323, 3.105, -11.974], [-0.379, 0.246, -11.938], [-7.771, 2.661, -10.634], [-6.224, -0.021, -10.626], [-4.693, 2.796, -10.525], [-9.512, -0.004, -10.537], [-1.634, 2.698, -10.521], [-0.071, 0.053, -10.464], [-3.116, -0.021, -10.405], [-7.839, -0.917, -10.025], [-9.422, 1.839, -9.96], [-3.137, 1.794, -9.824], [-6.248, 1.738, -9.833], [-4.718, -0.864, -9.802], [-1.587, 4.473, -9.788], [-0.079, 1.852, -9.795], [-7.853, -0.902, -7.987], [-9.425, 1.834, -7.964], [-6.27, 1.809, -7.903], [-3.15, 1.814, -7.854], [-4.719, -0.911, -7.85], [-0.004, 1.824, -7.86], [-1.562, 4.524, -7.837], [-9.417, 0.011, -7.364], [-7.861, 2.741, -7.366], [-6.3, -0.012, -7.318], [-10.993, 2.72, -7.314], [-3.141, -0.003, -7.289], [-4.71, 2.723, -7.287], [-1.576, 2.718, -7.27], [-9.423, 0.007, -5.456], [-6.297, 0.001, -5.429], [-7.86, 2.73, -5.46], [-3.142, -0.003, -5.404], [-4.72, 2.722, -5.406], [0.014, -0.001, -5.424], [-1.569, 2.719, -5.394], [-10.992, -0.906, -4.761], [-7.866, -0.909, -4.763], [-9.423, 1.815, -4.765], [-4.721, -0.906, -4.754], [-6.298, 1.817, -4.76], [-1.563, 4.542, -4.751], [-3.145, 1.813, -4.745], [-11.009, -0.908, -2.798], [-7.864, -0.908, -2.798], [-9.436, 1.816, -2.798], [-4.718, -0.908, -2.798], [-6.291, 1.816, -2.798], [-1.573, 4.54, -2.798], [-3.145, 1.816, -2.798], [-9.436, 0.0, -2.226], [-6.291, 0.0, -2.226], [-7.864, 2.724, -2.226], [-3.145, 0.0, -2.226], [-4.718, 2.724, -2.226], [0.0, 0.0, -2.226], [-1.573, 2.724, -2.226], [-9.436, 0.0, -0.334], [-6.291, 0.0, -0.334], [-7.864, 2.724, -0.334], [-3.145, 0.0, -0.334], [-4.718, 2.724, -0.334], [0.0, 0.0, -0.334], [-1.573, 2.724, -0.334], [-11.009, -0.908, 0.334], [-7.864, -0.908, 0.334], [-9.436, 1.816, 0.334], [-4.718, -0.908, 0.334], [-6.291, 1.816, 0.334], [-1.573, 4.54, 0.334], [-3.145, 1.816, 0.334], [-11.009, -0.908, 2.3], [-7.864, -0.908, 2.3], [-9.436, 1.816, 2.3], [-4.718, -0.908, 2.3], [-6.291, 1.816, 2.3], [-1.573, 4.54, 2.3], [-3.145, 1.816, 2.3], [-9.436, 0.0, 2.872], [-6.291, 0.0, 2.872], [-7.864, 2.724, 2.872], [-3.145, 0.0, 2.872], [-4.718, 2.724, 2.872], [0.0, 0.0, 2.872], [-1.573, 2.724, 2.872], [-9.446, -0.002, 4.768], [-6.3, -0.003, 4.753], [-7.873, 2.723, 4.757], [-3.146, -0.001, 4.769], [-4.723, 2.72, 4.764], [-0.01, 0.003, 4.764], [-1.574, 2.727, 4.756], [-11.023, -0.907, 5.441], [-7.868, -0.912, 5.428], [-9.447, 1.82, 5.432], [-4.73, -0.906, 5.421], [-6.306, 1.809, 5.421], [-1.572, 4.532, 5.441], [-3.138, 1.822, 5.427], [-1.575, 2.729, 8.039], [-6.312, 0.002, 7.984], [-6.316, 1.804, 7.372], [-1.572, 4.526, 7.407], [-11.035, -0.901, 7.404], [-7.868, -0.917, 7.382], [-3.132, 1.826, 7.386], [-4.741, -0.906, 7.377], [-9.457, 1.822, 7.385], [-4.736, 2.707, 7.919], [-3.154, -0.001, 7.92], [-9.444, -0.004, 7.942], [-7.883, 2.717, 7.973], [-11.02, -2.711, 7.995], [-4.744, 2.666, 9.771], [-3.173, -0.002, 9.782], [-9.419, -0.032, 9.798], [-7.892, 2.698, 9.866], [-0.024, 0.025, 9.883], [-4.708, -0.983, 10.447], [-3.218, 1.771, 10.517], [-9.477, 1.721, 10.556], [-7.893, -0.946, 10.596], [-1.604, 4.66, 10.595], [-6.316, -0.016, 9.907], [-1.564, 2.739, 10.033], [-6.316, 1.845, 10.633], [-10.909, -0.914, 10.712], [-4.121, 3.819, 12.438], [-1.988, 2.95, 12.696], [-5.606, 0.222, 12.822], [-9.357, 3.056, 12.831], [-4.098, 2.073, 12.948], [-0.496, 4.71, 13.036], [-7.758, -0.735, 12.956], [-2.684, 0.187, 13.213], [-10.002, 0.258, 13.175], [-6.249, 2.914, 13.223], [-0.449, 1.09, 14.419], [-7.758, 1.102, 14.434], [-4.09, 3.827, 14.645], [-2.661, 1.986, 14.729], [-6.31, -0.719, 14.797], [-9.98, 1.977, 14.788], [-1.154, 3.776, 15.062], [-4.786, 1.097, 15.107], [-8.45, -1.633, 15.056], [-9.915, 0.192, 16.278], [-2.56, 0.211, 16.324], [-6.24, 2.938, 16.322], [-8.42, 2.0, 16.551], [-1.04, 1.998, 16.605], [-4.726, -0.714, 16.692], [-10.59, -2.524, 16.857], [-3.219, 2.895, 16.946], [-6.92, 0.222, 16.89], [-1.013, 3.814, 18.13], [-4.688, 1.075, 18.158], [-8.357, -1.651, 18.11], [-10.52, -0.714, 18.422], [-3.189, -0.717, 18.454], [-6.832, 2.011, 18.461], [-1.695, 1.083, 18.714], [-5.358, 3.813, 18.737], [-9.014, 1.095, 18.671], [-10.48, -2.538, 19.927], [-3.146, 2.917, 19.987], [-6.819, 0.19, 19.977], [-9.035, -0.715, 20.15], [-1.671, 4.723, 20.211], [-5.349, 2.009, 20.228], [-0.15, 2.926, 20.536], [-3.841, 0.213, 20.579], [-7.491, 2.96, 20.537]]}}, {"contact_face": "(100)", "contact_strains_percent": [-0.9, -2.0], "area_angstrom2": 51.4, "formula": "Al24B19Ga24N52W39", "electron_barrier_eV": 0.54, "hole_barrier_eV": 3.64, "interface_energy_J_per_m2": 2.5, "rough_electron_barrier_at_the_opposite_face_eV": 1.23, "k_mesh": [6, 4, 1], "largest_force_eV_per_angstrom": 0.084, "relaxation_settled": true, "thickest_mixed_layer_angstrom": 0.0, "contact_atoms": 58, "contact_atoms_over_3.6_angstrom_from_the_semiconductors": 34, "structure_from_the_learned_potential": {"lattice_angstrom": [[0.0, 5.448, 0.0], [-9.436, 0.0, 0.0], [2.029, 0.428, 35.419]], "species": ["B", "B", "B", "B", "W", "W", "W", "W", "W", "W", "W", "W", "B", "B", "B", "N", "N", "N", "N", "N", "N", "Ga", "Ga", "Ga", "Ga", "Ga", "Ga", "N", "N", "N", "N", "N", "N", "Al", "Al", "Al", "Al", "Al", "Al", "N", "N", "N", "N", "N", "N", "Ga", "Ga", "Ga", "Ga", "Ga", "Ga", "N", "N", "N", "N", "N", "N", "Al", "Al", "Al", "Al", "Al", "Al", "N", "N", "N", "N", "N", "N", "Ga", "Ga", "Ga", "Ga", "Ga", "Ga", "N", "N", "N", "N", "N", "N", "Al", "Al", "Al", "Al", "Al", "Al", "N", "N", "N", "N", "N", "N", "Ga", "Ga", "Ga", "Ga", "Ga", "Ga", "Al", "N", "N", "N", "N", "Al", "Al", "Al", "Al", "Al", "N", "N", "N", "N", "N", "N", "W", "W", "W", "W", "W", "W", "W", "B", "B", "B", "B", "W", "W", "W", "W", "W", "W", "W", "W", "B", "B", "B", "B", "W", "W", "W", "W", "W", "W", "W", "W", "B", "B", "B", "B", "W", "W", "W", "W", "W", "W", "W", "W"], "cartesian_positions_angstrom": [[-6.448, 0.141, -14.585], [-3.901, 0.109, -14.522], [-8.627, 0.151, -14.497], [-1.719, 0.101, -14.485], [-7.516, 3.773, -13.676], [-5.207, 1.9, -13.645], [-0.474, 1.883, -13.567], [-2.806, 3.73, -13.486], [-5.244, 4.731, -12.771], [-7.434, 1.009, -12.6], [-0.382, 4.726, -12.648], [-2.864, 0.93, -12.616], [-8.596, 2.871, -11.983], [-4.223, 2.812, -11.891], [-1.541, 2.81, -11.793], [-6.289, 5.411, -10.806], [-0.026, 5.344, -10.595], [-7.948, 2.564, -10.645], [-3.115, 0.143, -10.556], [-4.626, 2.794, -10.435], [-1.564, 2.734, -10.31], [-6.222, 1.792, -9.973], [-7.852, 4.484, -9.971], [-4.659, 4.637, -9.869], [-1.615, 4.588, -9.809], [-0.037, 1.678, -9.805], [-3.128, 1.834, -9.687], [-6.291, 1.812, -8.017], [-7.848, 4.519, -8.001], [-4.72, 4.569, -7.933], [-9.429, 1.785, -7.886], [-1.585, 4.55, -7.866], [-3.149, 1.825, -7.793], [-7.854, 2.714, -7.352], [-6.3, 0.005, -7.352], [-4.739, 2.74, -7.317], [-9.424, 5.422, -7.306], [-1.559, 2.728, -7.274], [-3.149, 5.45, -7.256], [-6.299, 5.456, -5.468], [-7.857, 2.726, -5.467], [-3.153, 5.443, -5.398], [-4.737, 2.733, -5.442], [0.011, -0.01, -5.434], [-1.564, 2.724, -5.409], [-7.857, 4.534, -4.755], [-9.425, 1.812, -4.754], [-4.733, 4.544, -4.748], [-6.297, 1.816, -4.755], [-1.567, 4.541, -4.74], [-3.153, 1.825, -4.751], [-7.864, 4.54, -2.798], [-9.436, 1.816, -2.798], [-4.718, 4.54, -2.798], [-6.291, 1.816, -2.798], [-1.573, 4.54, -2.798], [-3.145, 1.816, -2.798], [-6.291, 5.448, -2.226], [-7.864, 2.724, -2.226], [-3.145, 5.448, -2.226], [-4.718, 2.724, -2.226], [0.0, 0.0, -2.226], [-1.573, 2.724, -2.226], [-6.291, 5.448, -0.334], [-7.864, 2.724, -0.334], [-3.145, 5.448, -0.334], [-4.718, 2.724, -0.334], [0.0, 0.0, -0.334], [-1.573, 2.724, -0.334], [-7.864, 4.54, 0.334], [-9.436, 1.816, 0.334], [-4.718, 4.54, 0.334], [-6.291, 1.816, 0.334], [-1.573, 4.54, 0.334], [-3.145, 1.816, 0.334], [-7.864, 4.54, 2.3], [-9.436, 1.816, 2.3], [-4.718, 4.54, 2.3], [-6.291, 1.816, 2.3], [-1.573, 4.54, 2.3], [-3.145, 1.816, 2.3], [-6.291, 5.448, 2.872], [-7.864, 2.724, 2.872], [-3.145, 5.448, 2.872], [-4.718, 2.724, 2.872], [0.0, 0.0, 2.872], [-1.573, 2.724, 2.872], [-6.273, 5.435, 4.77], [-7.865, 2.736, 4.823], [-3.147, 5.436, 4.786], [-4.704, 2.739, 4.789], [-0.02, -0.013, 4.771], [-1.59, 2.738, 4.789], [-7.864, 4.594, 5.391], [-9.473, 1.798, 5.354], [-4.706, 4.548, 5.469], [-6.256, 1.798, 5.354], [-1.587, 4.547, 5.468], [-3.147, 1.793, 5.423], [-7.864, 2.741, 7.492], [-9.423, 1.802, 7.336], [-6.305, 1.803, 7.336], [-3.146, 1.763, 7.396], [-7.865, 4.57, 7.411], [-4.729, 2.671, 7.906], [-1.564, 2.671, 7.907], [-6.328, 0.051, 8.045], [-9.403, 0.05, 8.046], [-3.147, -0.014, 8.142], [-4.729, 4.547, 7.508], [-1.564, 4.546, 7.509], [-4.846, 2.441, 9.72], [-1.449, 2.438, 9.72], [-6.487, 0.159, 9.916], [-9.248, 0.16, 9.919], [-0.87, 4.085, 10.675], [-5.421, 4.086, 10.676], [-3.147, 2.341, 10.839], [-5.662, 1.431, 11.364], [-0.632, 1.434, 11.366], [-7.863, 5.043, 11.409], [-3.148, 5.031, 11.534], [-9.184, 3.27, 12.415], [-6.548, 3.268, 12.415], [-1.796, 3.27, 12.56], [-4.502, 3.269, 12.561], [-7.867, 1.473, 13.22], [-3.147, 1.514, 13.364], [-0.8, 5.126, 13.449], [-5.496, 5.126, 13.45], [-5.531, 2.314, 14.343], [-0.768, 2.314, 14.348], [-3.148, 4.177, 14.295], [-7.868, 4.14, 14.189], [-8.868, 0.544, 15.21], [-4.199, 0.558, 15.267], [-2.093, 0.557, 15.269], [-6.87, 0.544, 15.21], [-0.779, 4.218, 16.194], [-5.519, 4.22, 16.183], [-3.144, 2.392, 16.242], [-7.87, 2.39, 16.201], [-3.148, 5.076, 17.137], [-7.869, 5.079, 17.12], [-0.78, 1.457, 17.099], [-5.518, 1.463, 17.084], [-6.704, 3.271, 18.058], [-1.922, 3.277, 18.068], [-9.048, 3.27, 18.072], [-4.355, 3.277, 18.061], [-7.88, 1.456, 19.041], [-3.134, 1.474, 19.02], [-0.774, 5.085, 19.03], [-5.522, 5.088, 18.998], [-0.785, 2.382, 19.943], [-5.52, 2.372, 19.886], [-7.871, 4.19, 19.952], [-3.134, 4.219, 19.924]]}, "structure_relaxed_in_r2scan": {"lattice_angstrom": [[0.0, 5.448, 0.0], [-9.436, 0.0, 0.0], [1.963, 0.408, 35.46]], "species": ["B", "B", "B", "B", "W", "W", "W", "W", "W", "W", "W", "W", "B", "B", "B", "N", "N", "N", "N", "N", "N", "Ga", "Ga", "Ga", "Ga", "Ga", "Ga", "N", "N", "N", "N", "N", "N", "Al", "Al", "Al", "Al", "Al", "Al", "N", "N", "N", "N", "N", "N", "Ga", "Ga", "Ga", "Ga", "Ga", "Ga", "N", "N", "N", "N", "N", "N", "Al", "Al", "Al", "Al", "Al", "Al", "N", "N", "N", "N", "N", "N", "Ga", "Ga", "Ga", "Ga", "Ga", "Ga", "N", "N", "N", "N", "N", "N", "Al", "Al", "Al", "Al", "Al", "Al", "N", "N", "N", "N", "N", "N", "Ga", "Ga", "Ga", "Ga", "Ga", "Ga", "Al", "N", "N", "N", "N", "Al", "Al", "Al", "Al", "Al", "N", "N", "N", "N", "N", "N", "W", "W", "W", "W", "W", "W", "W", "B", "B", "B", "B", "W", "W", "W", "W", "W", "W", "W", "W", "B", "B", "B", "B", "W", "W", "W", "W", "W", "W", "W", "W", "B", "B", "B", "B", "W", "W", "W", "W", "W", "W", "W", "W"], "cartesian_positions_angstrom": [[-6.425, 0.039, -14.658], [-3.734, 0.021, -14.575], [-8.57, 0.042, -14.577], [-1.69, 0.018, -14.508], [-7.449, 3.647, -13.709], [-5.126, 1.76, -13.719], [-0.376, 1.78, -13.567], [-2.732, 3.612, -13.498], [-5.141, 4.618, -12.878], [-7.353, 0.792, -12.729], [-0.318, 4.616, -12.724], [-2.8, 0.868, -12.677], [-8.455, 2.731, -11.949], [-4.247, 2.752, -11.911], [-1.473, 2.732, -11.809], [-6.332, 5.45, -10.734], [-0.018, 5.328, -10.562], [-7.948, 2.644, -10.517], [-3.104, 0.117, -10.539], [-4.636, 2.763, -10.448], [-1.547, 2.701, -10.32], [-6.259, 1.805, -9.964], [-7.864, 4.5, -9.925], [-4.686, 4.638, -9.93], [-1.603, 4.56, -9.834], [-0.022, 1.662, -9.808], [-3.125, 1.816, -9.711], [-6.287, 1.819, -7.966], [-7.851, 4.531, -7.924], [-4.719, 4.565, -7.936], [-9.431, 1.782, -7.852], [-1.582, 4.54, -7.848], [-3.146, 1.824, -7.788], [-7.856, 2.715, -7.347], [-6.292, 0.009, -7.353], [-4.734, 2.744, -7.334], [-9.429, 5.423, -7.303], [-1.558, 2.724, -7.286], [-3.149, 5.444, -7.288], [-6.291, 5.454, -5.446], [-7.854, 2.723, -5.44], [-3.151, 5.442, -5.4], [-4.731, 2.734, -5.432], [0.007, -0.01, -5.409], [-1.566, 2.721, -5.396], [-7.855, 4.535, -4.766], [-9.425, 1.812, -4.764], [-4.728, 4.543, -4.759], [-6.291, 1.815, -4.766], [-1.571, 4.538, -4.754], [-3.153, 1.82, -4.767], [-7.864, 4.54, -2.798], [-9.436, 1.816, -2.798], [-4.718, 4.54, -2.798], [-6.291, 1.816, -2.798], [-1.573, 4.54, -2.798], [-3.145, 1.816, -2.798], [-6.291, 5.448, -2.226], [-7.864, 2.724, -2.226], [-3.145, 5.448, -2.226], [-4.718, 2.724, -2.226], [0.0, 0.0, -2.226], [-1.573, 2.724, -2.226], [-6.291, 5.448, -0.334], [-7.864, 2.724, -0.334], [-3.145, 5.448, -0.334], [-4.718, 2.724, -0.334], [0.0, 0.0, -0.334], [-1.573, 2.724, -0.334], [-7.864, 4.54, 0.334], [-9.436, 1.816, 0.334], [-4.718, 4.54, 0.334], [-6.291, 1.816, 0.334], [-1.573, 4.54, 0.334], [-3.145, 1.816, 0.334], [-7.864, 4.54, 2.3], [-9.436, 1.816, 2.3], [-4.718, 4.54, 2.3], [-6.291, 1.816, 2.3], [-1.573, 4.54, 2.3], [-3.145, 1.816, 2.3], [-6.291, 5.448, 2.872], [-7.864, 2.724, 2.872], [-3.145, 5.448, 2.872], [-4.718, 2.724, 2.872], [0.0, 0.0, 2.872], [-1.573, 2.724, 2.872], [-6.281, 5.438, 4.762], [-7.863, 2.737, 4.766], [-3.145, 5.432, 4.764], [-4.711, 2.732, 4.775], [-0.009, -0.01, 4.762], [-1.579, 2.732, 4.775], [-7.863, 4.567, 5.419], [-9.445, 1.805, 5.38], [-4.706, 4.549, 5.481], [-6.282, 1.805, 5.38], [-1.584, 4.549, 5.482], [-3.145, 1.788, 5.432], [-7.864, 2.734, 7.694], [-9.409, 1.799, 7.335], [-6.318, 1.802, 7.335], [-3.143, 1.778, 7.372], [-7.861, 4.552, 7.408], [-4.726, 2.683, 7.892], [-1.562, 2.686, 7.891], [-6.308, 0.031, 8.051], [-9.416, 0.028, 8.05], [-3.148, -0.006, 8.209], [-4.727, 4.547, 7.466], [-1.567, 4.552, 7.467], [-4.852, 2.436, 9.686], [-1.434, 2.438, 9.684], [-6.452, 0.125, 9.923], [-9.269, 0.126, 9.923], [-0.882, 4.044, 10.735], [-5.399, 4.046, 10.734], [-3.141, 2.216, 10.785], [-5.677, 1.434, 11.354], [-0.605, 1.432, 11.351], [-7.86, 5.013, 11.359], [-3.14, 5.094, 11.488], [-8.881, 3.188, 12.338], [-6.84, 3.187, 12.337], [-2.083, 3.203, 12.551], [-4.201, 3.201, 12.55], [-7.862, 1.332, 13.365], [-3.136, 1.352, 13.431], [-0.784, 4.983, 13.338], [-5.5, 4.984, 13.335], [-5.522, 2.283, 14.253], [-0.753, 2.287, 14.253], [-3.142, 4.151, 14.368], [-7.86, 4.11, 14.273], [-9.138, 0.448, 15.239], [-4.465, 0.458, 15.241], [-1.812, 0.459, 15.249], [-6.581, 0.447, 15.234], [-0.773, 4.06, 16.214], [-5.508, 4.058, 16.21], [-3.137, 2.217, 16.174], [-7.857, 2.234, 16.152], [-3.138, 5.005, 17.078], [-7.855, 5.005, 17.063], [-0.766, 1.397, 17.138], [-5.511, 1.395, 17.128], [-6.836, 3.163, 18.046], [-2.06, 3.172, 18.054], [-8.903, 3.172, 18.048], [-4.192, 3.17, 18.051], [-7.877, 1.333, 19.065], [-3.122, 1.342, 19.046], [-0.763, 4.951, 19.004], [-5.52, 4.927, 18.973], [-0.77, 2.29, 19.903], [-5.518, 2.26, 19.858], [-7.868, 4.084, 19.957], [-3.116, 4.134, 19.955]]}}], "notes_on_the_results": {"notes": ["the search could add or remove atoms at the chemical potentials given, as if from a reservoir, and the interface energy includes what that gained; had the two crystals been their only source, with pure elements left over or the alloy's proportions shifted, the same cells would give 2.84 J/m², or less if those elements reacted in turn"]}, "run_times": ["structure search with the learned potential PET-MAD, 4 runs (130 to 192 atoms): 927 to 1,329 s each on 16 vCPUs (AMD EPYC).", "r²SCAN relaxation in our DFT code, 2 runs (158 to 192 atoms): 382 to 420 s each on 16 vCPUs (AMD EPYC).", "r²SCAN single point in our DFT code (192 atoms): 925 s on 16 vCPUs (AMD EPYC).", "r²SCAN single point in our DFT code (158 atoms): 175 s on 16 vCPUs (AMD EPYC)."]}